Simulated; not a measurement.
{"formula": "Cr2FeCo9", "space_group": "P4/mmm", "property": "Bader charges", "method": {"name": "r²SCAN, with Bader's analysis of the density", "program": "our DFT code", "known_error": "In our tests on over 100 crystals, our DFT code's and VASP's mean charges of an element differed by 0.01 e in the median, and by about 0.3 e at most, in perchlorates, where our DFT code's match a calculation with all the electrons."}, "notes": ["Sites are numbered by element in the order of the structure's list, and are given only where an element's atoms differ by 0.05 e or more.", "A Bader charge is not an oxidation state: in a salt it's usually smaller, and in an alloy it also counts how the atoms share the space.", "Our own script averages the atoms' charges, and gives any maximum of the density on a bond between two like atoms of a non-metal or metalloid to those atoms.", "Electrons between the atoms, as in an electride, count as an atom's unless the density has a maximum there.", "The remaining notes are on the crystal's structure and ground state.", "r²SCAN puts the magnetic metals Cr, Fe and Co too low in energy beside many of their compounds, so one that has been made can seem unstable, most of all where that element is among its competing phases.", "r²SCAN can give a metal moments that are too large, or that the real one lacks, and can choose the wrong order."], "structure": {"cell": {"a": 3.537, "c": 10.644}, "sites": [["Cr", "2g", 0, 0, 0.3325], ["Fe", "1a", 0, 0, 0], ["Co", "1c", 0.5, 0.5, 0], ["Co", "2e", 0, 0.5, 0.5], ["Co", "2h", 0.5, 0.5, 0.3332], ["Co", "4i", 0, 0.5, 0.167]], "relaxed_in": "r²SCAN", "starting_structure": "a calculated one from the Alexandria database"}, "values": {"mean_charges_e": {"Cr": 0.75, "Fe": 0.31, "Co": -0.2}, "charges_of_unlike_sites_e": {"Co1": -0.08, "Co2": -0.25, "Co3": -0.26, "Co4": -0.18}, "mean_basin_volumes_Å3": {"Cr": 9.8, "Fe": 10.5, "Co": 11.4}}, "ground_state": {"method": "r²SCAN", "program": "our DFT code", "energy_above_hull_meV_per_atom": 157, "magnetic_order": "ferrimagnetic"}, "run_times": {"this_property": ["Our DFT code, r²SCAN single point with Bader charges (12 atoms, 726 k-points, spin-polarised): 72 s on 16 vCPUs (AMD EPYC)."]}}